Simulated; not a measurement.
{"formula": "Ba5NbN4F2", "space_group": "Amm2", "property": "relaxed structure and formation energy", "method": {"name": "r²SCAN", "program": "dft", "known_error": "On compounds other than oxides and halides in our tests, it missed measured formation enthalpies by 0.06 eV per atom and volumes by 1.6% on average. Its competing phases and elements may have used any of our builds. Put on one zero, their energies agreed within 0.13 meV per atom in nine of ten, but about one magnetic run in fifty ended in another state."}, "notes": ["A learned potential took the relaxation's first steps, and DFT finished it. No distortion of lower symmetry was looked for, except any that an order of spins or orbitals brings, so the crystal may be unstable against one.", "In our tests the cohesive energies of 22 transition metals missed by 0.4 eV per atom on average, and a compound carries its elements' errors in proportion.", "A label such as Ba1 counts that element's sites, in the structure's order.", "The formation energy is relative to bcc Ba, bcc Nb, N₂ molecules and F₂ molecules.", "Our list of phases has no other structure of this formula, so none was compared.", "Its gap is called direct or indirect in the zone of the magnetic cell, which is twice as large as the crystal's primitive cell and folds its bands.", "r²SCAN can choose the wrong magnetic order, or give one to a crystal that really has none."], "structure": {"cell": {"a": 7.869, "b": 10.44, "c": 6.378}, "sites": [["Ba", "2a", 0, 0, 0], ["Ba", "8f", 0.2747, 0.1765, 0.484], ["Nb", "2b", 0.5, 0, 0.9936], ["N", "4c", 0.2981, 0, 0.1745], ["N", "4e", 0.5, 0.1546, 0.8146], ["F", "4d", 0, 0.2356, 0.7636]], "relaxed_in": "r²SCAN", "before_relaxation": {"source": "a calculated one from the Alexandria database", "space_group": "Amm2", "cell": {"a": 7.96, "b": 10.637, "c": 6.443}, "sites": [["Ba", "2a", 0, 0, 0], ["Ba", "8f", 0.2754, 0.1763, 0.4853], ["Nb", "2b", 0.5, 0, 0.9958], ["N", "4c", 0.2986, 0, 0.1786], ["N", "4e", 0.5, 0.1543, 0.817], ["F", "4d", 0, 0.228, 0.7765]]}}, "values": {"formation_energy_eV_per_atom": -1.762, "energy_above_hull_meV_per_atom": 63, "cohesive_energy_eV_per_atom": 4.89, "band_gap_eV": 0.51, "gap_is_direct": false, "least_direct_gap_eV": 0.84, "density_g_per_cm3": 5.54, "volume_Å3_per_atom": 21.83, "magnetic_order": "antiferromagnetic", "kind_of_order_is_decided_in_this_method": true, "net_moment_μB_per_formula_unit": 0.0, "dimensions_of_bonding": 3, "is_polar": true, "nearest_neighbours_Å": {"Nb–N": 1.96, "Ba–N": 2.6, "Ba–F": 2.74}, "neighbours": {"Ba1": "2 N at 2.60 Å (129° apart) and 4 F (2 at 2.89 and 2 at 3.23 Å)", "Ba2": "3 N (1 at 2.71, 1 at 2.72 and 1 at 2.76 Å) and 2 F at 2.74 and 2.87 Å [1 more N at 3.59 Å]", "Nb": "4 N (2 at 1.96 and 2 at 1.98 Å) [NbN₄ tetrahedron]", "N1": "1 Nb at 1.96 Å and 3 Ba (1 at 2.60 and 2 at 2.71 Å)", "N2": "1 Nb at 1.98 Å and 4 Ba (2 at 2.72 and 2 at 2.76 Å)", "F": "6 Ba (5 at 2.74 to 2.89 and 1 at 3.23 Å)"}, "shortest_distances_of_other_pairs_Å": {"Ba–Ba": 3.54, "Ba–Nb": 3.82}, "lowest_mixture_of_other_formulas": [{"formula": "Ba16Nb5N19", "space_group": "P-1", "share_of_atoms": 0.556, "formation_energy_eV_per_atom": -1.122, "structure_is_from": "the Materials Project"}, {"formula": "BaF2", "space_group": "Fm-3m", "share_of_atoms": 0.25, "formation_energy_eV_per_atom": -4.183, "structure_is_from": "the Materials Project"}, {"formula": "Ba3N", "space_group": "P6_3/mcm", "share_of_atoms": 0.111, "formation_energy_eV_per_atom": null, "structure_is_from": "the Materials Project"}, {"formula": "Ba2NbN3", "space_group": "C2/c", "share_of_atoms": 0.083, "formation_energy_eV_per_atom": -1.258, "structure_is_from": "the Materials Project"}], "energy_above_that_mixture_meV_per_atom": 63}, "notes_on_the_results": {"notes": ["The hull is built from a list of measured and predicted phases of these elements, in the same method. Most of those were relaxed by a learned potential and then loosely by DFT, which in a few left the potential's cell as it was. Unlike the crystal, the competing phases and elements weren't searched for opposed orders of spins that no one atom holds, which could lower some of them.", "Through its 2 N and 4 F, Ba1 shares edges with 8 Ba, and corners with 8 Ba (Ba–F–Ba 98 to 180°) and 2 Nb. Through its 3 N and 2 F, Ba2 shares edges with 6 Ba, and corners with 6 Ba (Ba–N/F–Ba 86 to 171°) and 3 Nb. Through its 4 N, Nb shares corners with 14 Ba.", "Each spin is spread over several atoms or lies between them. The spin density's absolute value adds up to 0.88 μB per formula unit, and the moments within atomic spheres, without their signs, to 0.14. The state that counts as parallel spins has a net moment of 1.00 μB per formula unit."]}, "run_times": {"relaxation_and_ground_state": ["The learned potential PET-MAD, first guess at the structure, which DFT may not use (12 atoms): 11 s on 4 vCPUs (Intel Xeon).", "r²SCAN single point, 13 runs: from 9 s (12 atoms, 48 k-points, light settings) to 45 s (12 atoms, 144 k-points, spin-polarised) on 4 vCPUs (AMD EPYC), summing to 4.9 min.", "r²SCAN single point, 3 runs: from 10 s (12 atoms, 360 k-points) to 18 s (12 atoms, 192 k-points, spin-polarised) on 16 vCPUs (AMD EPYC), summing to 43 s.", "r²SCAN relaxation, 3 runs (12 atoms): from 13 s (144 k-points, 4 steps) to 22 s (144 k-points, spin-polarised, 6 steps) on 16 vCPUs (AMD EPYC), summing to 51 s.", "r²SCAN single point, 25 runs (spin-polarised): from 22 s (12 atoms, 24 k-points, light settings) to 7.7 min (24 atoms, 72 k-points) on 4 vCPUs (Intel Xeon), summing to 40 min.", "r²SCAN single point with band energies (24 atoms, 90 k-points, bands at 95 k-points, spin-polarised): 2.2 min on 16 vCPUs (Intel Xeon).", "r²SCAN single point with band energies (24 atoms, 90 k-points, bands at 44 k-points, spin-polarised): 3.0 min on 4 vCPUs (Intel Xeon).", "Together these used 4.2 vCPU-hours."]}}